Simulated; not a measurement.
{"material": "K₀.₅Na₀.₅TaO₃/K₀.₅Ag₀.₅NbO₃ on K₀.₅Ag₀.₅NbO₃(001)", "family": "junctions of perovskite oxides", "design": {"substrate": "K0.5Ag0.5NbO3", "face": "001", "first": "K0.5Na0.5TaO3", "second": "K0.5Ag0.5NbO3"}, "junction": "K₀.₅Na₀.₅TaO₃/K₀.₅Ag₀.₅NbO₃ on K₀.₅Ag₀.₅NbO₃(001)", "structure": "perovskite", "substrate": "K₀.₅Ag₀.₅NbO₃", "face": "(001)", "method": {"program": "dft", "version": "0.2.0 for most permittivities and relaxations of superlattices", "settings": "PAW at 520 eV. Each layer is relaxed in r²SCAN as a strained bulk crystal. Its band edges are those of a dielectric-dependent hybrid, which is PBE0 with its share of exact exchange set once to the inverse of the layer's electronic permittivity in r²SCAN. r²SCAN adds the shifts from a finer k-mesh and from spin–orbit coupling. The potentials at the atoms of an r²SCAN superlattice line up the two layers, whose middles are held while the interfaces relax, and the barriers are the mean of its two interfaces'."}, "check_against_measurements": {"summary": "The barrier for holes was compared with five measured junctions (Schafranek et al., 2011; Treske et al., 2015; Baniecki et al., 2017; Kim et al., 2019; Hoffmann et al., 2026), which are too few for a verdict. Two of the five are photoemission values that their authors think 0.3 and 0.4 eV too small, and two more junctions were left out since laboratories disagree. Its mean error was 0.58 eV in a value, more than the measured values' mean size of 0.34 eV, and 0.43 eV in a change between two junctions, which beats predicting no change (0.73 eV) only through one of the five. Two barriers calculated as 1.1 eV were measured as 0.16 and 0.30 eV, and one calculated as −0.54 eV as 0.15 eV. HSE06, which hadn't been chosen beforehand, did better on the same five, with 0.37 eV in a value and 0.16 eV in a change. The barrier for electrons did worse than predicting no change, with a mean error of 1.2 eV on six junctions, whose values were derived from valence offsets and gaps, or from tunnelling fits that their authors call underestimates (Kim et al., 2017 and 2019; Cho et al., 2021). Alloys and the gaps are unchecked.", "properties": {"barrier for holes": {"bar": "missed, with too few cases, an error in a change of 0.43 eV, against a bar of 0.35 and 0.73 for predicting no change, and an error in a value of 0.58 eV, against a bar of 0.17", "least_change_taken_as_resolved": "0.75 eV"}}, "failed": {"barrier for electrons": "an error in a change of 0.83 eV, against a bar of 0.13 and 0.27 for predicting no change"}}, "warnings": "An alloy is one small ordered cell, the interfaces are undoped, and the atoms don't vibrate. Whether a layer could be grown, or would relax its strain, separate or take another structure, is untested. Each bulk layer keeps a centre of inversion, so a ferroelectric is calculated unpolarised. The superlattice's free planes can polarise. In five junctions with a titanate, barring their moves in the plane changed the r²SCAN line-up by up to 0.05 eV. Relaxed in the DFT code's r²SCAN, eleven alloys' lattice constants lay from 0.1% below to 0.8% above the interpolated ones, so an alloy's strains can be out by that much. Two B cations in equal amounts are in rock-salt order, whose gap may be far from a random alloy's. The layers share an AO plane at one interface and a BO₂ plane at the other, and the barriers are the mean of the two. Those planes leave no charge even where the cations' valences differ, so any electron gas is left out.", "definitions": "The barrier for electrons is the second layer's conduction edge less the first's, and that for holes is the first's valence edge less the second's. Of the four methods, the last is the result, and the only one that the check against measurements speaks of. The substrate only sets the lattice in the plane. Strain is positive under tension, against a lattice that in an alloy is interpolated linearly between calculated ones.", "barriers_from_the_first_layer_into_the_second_eV": {"r²SCAN": {"electrons": -0.657, "holes": -0.196}, "HSE06": {"electrons": -0.734, "holes": -0.181}, "dielectric-dependent hybrid": {"electrons": -0.843, "holes": -0.457}, "that hybrid with spin–orbit coupling": {"electrons": -0.707, "holes": -0.472}}, "calculated_alignment": "straddling (type I)", "layers": [{"material": "K₀.₅Na₀.₅TaO₃", "is_an_ordered_model_of_an_alloy": true, "strains_along_the_cell_vectors_in_the_plane_percent": [0.65, 0.65], "principal_strains_in_the_plane_percent": [0.65, 0.65], "strain_along_the_growth_percent": 0.82, "mean_bonds_A": {"Ta–O": 1.982}, "mean_B_O_B_angles_degrees": {"in the plane": 179.0, "across the plane": 180.0}, "electronic_permittivity_r2scan": 4.78, "share_of_exact_exchange": 0.209, "orbitals_of_the_edges_r2scan": {"valence": {"O 2p": 1.0}, "conduction": {"Ta 5d": 0.999}}, "gap_eV": {"r²SCAN": 2.716, "HSE06": 3.671, "dielectric-dependent hybrid": 4.058, "that hybrid with spin–orbit coupling": 3.91}, "structure_before_relaxing_A": {"symbols": ["O", "O", "O", "O", "O", "O", "O", "O", "O", "O", "O", "O", "Ta", "Ta", "Ta", "Ta", "K", "Na", "K", "Na"], "cell": [[5.603, 0.0, 0.0], [0.0, 5.603, 0.0], [0.0, 0.0, 7.84261]], "positions": [[1.260675, 1.540825, -0.196063], [4.062175, 1.260675, 0.196063], [1.540825, 4.342325, -0.196063], [4.342325, 4.062175, 0.196063], [0.280153, 0.0, 1.960652], [2.521347, 2.8015, 1.960652], [1.260675, 1.540825, 4.117368], [4.062175, 1.260675, 3.725242], [1.540825, 4.342325, 4.117368], [4.342325, 4.062175, 3.725242], [-0.280153, 0.0, 5.881957], [3.081653, 2.8015, 5.881957], [0.0, 0.0, 0.0], [2.8015, 2.8015, 0.0], [0.0, 0.0, 3.921305], [2.8015, 2.8015, 3.921305], [2.8015, 0.0, 1.960652], [0.0, 2.8015, 1.960652], [2.8015, 0.0, 5.881957], [0.0, 2.8015, 5.881957]]}, "structure_after_relaxing_A": {"symbols": ["O", "O", "O", "O", "O", "O", "O", "O", "O", "O", "O", "O", "Ta", "Ta", "Ta", "Ta", "K", "Na", "K", "Na"], "cell": [[5.603, 0.0, 0.0], [0.0, 5.603, 0.0], [0.0, 0.0, 7.937602]], "positions": [[1.388684, 1.4128, 7.937437], [4.214015, 1.412502, -0.000422], [1.388985, 4.190498, 7.938024], [4.214316, 4.1902, 0.000165], [-0.000633, -2.3e-05, 1.9844], [2.801565, 2.800966, 1.9844], [1.388684, 1.4128, 3.968966], [4.214015, 1.412502, 3.969223], [1.388985, 4.190498, 3.968379], [4.214316, 4.1902, 3.968636], [5.603633, 2.3e-05, 5.953201], [2.801435, 2.802034, 5.953201], [0.0, 0.0, -0.0], [2.8015, 2.8015, 0.0], [0.0, 0.0, 3.968801], [2.8015, 2.8015, 3.968801], [2.80088, -5e-05, 1.9844], [-0.000632, 2.801024, 1.9844], [2.80212, 5e-05, 5.953201], [0.000632, 2.801976, 5.953201]]}}, {"material": "K₀.₅Ag₀.₅NbO₃", "is_an_ordered_model_of_an_alloy": true, "strains_along_the_cell_vectors_in_the_plane_percent": [0.0, 0.0], "principal_strains_in_the_plane_percent": [0.0, 0.0], "strain_along_the_growth_percent": 0.51, "mean_bonds_A": {"Nb–O": 1.986}, "mean_B_O_B_angles_degrees": {"in the plane": 175.0, "across the plane": 174.5}, "electronic_permittivity_r2scan": 6.21, "share_of_exact_exchange": 0.161, "orbitals_of_the_edges_r2scan": {"valence": {"O 2p": 0.817, "Ag 4d": 0.181}, "conduction": {"Nb 4d": 1.0}}, "gap_eV": {"r²SCAN": 1.863, "HSE06": 2.756, "dielectric-dependent hybrid": 2.758, "that hybrid with spin–orbit coupling": 2.731}, "structure_before_relaxing_A": {"symbols": ["O", "O", "O", "O", "O", "O", "O", "O", "O", "O", "O", "O", "Nb", "Nb", "Nb", "Nb", "K", "Ag", "K", "Ag"], "cell": [[5.603, 0.0, 0.0], [0.0, 5.603, 0.0], [0.0, 0.0, 7.924]], "positions": [[1.260675, 1.540825, -0.198096], [4.062175, 1.260675, 0.198096], [1.540825, 4.342325, -0.198096], [4.342325, 4.062175, 0.198096], [0.280156, 0.0, 1.981], [2.521344, 2.8015, 1.981], [1.260675, 1.540825, 4.160096], [4.062175, 1.260675, 3.763904], [1.540825, 4.342325, 4.160096], [4.342325, 4.062175, 3.763904], [-0.280156, 0.0, 5.943], [3.081656, 2.8015, 5.943], [0.0, 0.0, 0.0], [2.8015, 2.8015, 0.0], [0.0, 0.0, 3.962], [2.8015, 2.8015, 3.962], [2.8015, 0.0, 1.981], [0.0, 2.8015, 1.981], [2.8015, 0.0, 5.943], [0.0, 2.8015, 5.943]]}, "structure_after_relaxing_A": {"symbols": ["O", "O", "O", "O", "O", "O", "O", "O", "O", "O", "O", "O", "Nb", "Nb", "Nb", "Nb", "K", "Ag", "K", "Ag"], "cell": [[5.603, 0.0, 0.0], [0.0, 5.603, 0.0], [0.0, 0.0, 7.964309]], "positions": [[1.358058, 1.443508, 7.86889], [4.159883, 1.35847, 0.001757], [1.443117, 4.24453, 7.962552], [4.244942, 4.159492, 0.095419], [0.054377, 0.077967, 1.991077], [2.720238, 2.749438, 1.991077], [1.358058, 1.443508, 4.077573], [4.159883, 1.35847, 3.980398], [1.443117, 4.24453, 3.983911], [4.244942, 4.159492, 3.886736], [5.548623, -0.077967, 5.973231], [2.882762, 2.853562, 5.973231], [-0.0, -0.0, -0.0], [2.8015, 2.8015, -0.0], [-0.0, -0.0, 3.982154], [2.8015, 2.8015, 3.982154], [2.805236, -0.004388, 1.991077], [0.003071, 2.797601, 1.991077], [2.797764, 0.004388, 5.973231], [-0.003071, 2.805399, 5.973231]]}}], "superlattice": {"thicknesses_A": {"K₀.₅Ag₀.₅NbO₃": 21.9, "K₀.₅Na₀.₅TaO₃": 25.8}, "atoms_held": [1, 3, 6, 8, 11, 14, 17, 20, 23, 26, 29, 31, 34, 36, 39, 42, 45, 48, 51, 53, 56, 59, 63, 66, 70, 73, 76, 79, 82, 85, 89, 92, 95, 98, 102, 105, 108, 111, 115, 118], "structure_before_relaxing_A": {"symbols": ["O", "O", "O", "O", "O", "O", "O", "O", "O", "O", "O", "O", "O", "O", "O", "O", "O", "O", "O", "O", "O", "O", "O", "O", "O", "O", "O", "O", "O", "O", "O", "O", "O", "Nb", "Nb", "Nb", "Nb", "Nb", "Nb", "Nb", "Nb", "Nb", "Nb", "Nb", "K", "K", "K", "Ag", "Ag", "Ag", "K", "K", "Ag", "Ag", "Ag", "O", "O", "O", "O", "O", "O", "O", "O", "O", "O", "O", "O", "O", "O", "O", "O", "O", "O", "O", "O", "O", "O", "O", "O", "O", "O", "O", "O", "O", "O", "O", "O", "O", "O", "O", "O", "O", "O", "O", "Ta", "Ta", "Ta", "Ta", "Ta", "Ta", "Ta", "Ta", "Ta", "Ta", "Ta", "Ta", "Ta", "K", "K", "K", "Na", "Na", "Na", "K", "K", "K", "K", "Na", "Na", "Na"], "cell": [[5.603, 0.0, 0.0], [0.0, 5.603, 0.0], [0.0, 0.0, 47.699056]], "positions": [[1.358058, 1.443508, 47.603638], [1.358058, 1.443508, 7.86889], [1.358058, 1.443508, 15.833199], [4.159883, 1.35847, 7.966066], [4.159883, 1.35847, 15.930375], [1.443117, 4.24453, 47.6973], [1.443117, 4.24453, 7.962552], [1.443117, 4.24453, 15.926861], [4.244942, 4.159492, 8.059728], [4.244942, 4.159492, 16.024037], [0.054377, 0.077967, 1.991077], [0.054377, 0.077967, 9.955386], [0.054377, 0.077967, 17.919695], [2.720238, 2.749438, 1.991077], [2.720238, 2.749438, 9.955386], [2.720238, 2.749438, 17.919695], [1.358058, 1.443508, 4.077573], [1.358058, 1.443508, 12.041882], [1.358058, 1.443508, 20.006191], [4.159883, 1.35847, 3.980398], [4.159883, 1.35847, 11.944707], [4.159883, 1.35847, 19.909016], [1.443117, 4.24453, 3.983911], [1.443117, 4.24453, 11.94822], [1.443117, 4.24453, 19.912529], [4.244942, 4.159492, 3.886736], [4.244942, 4.159492, 11.851045], [4.244942, 4.159492, 19.815354], [5.548623, 5.525033, 5.973231], [5.548623, 5.525033, 13.93754], [2.882762, 2.853562, 5.973231], [2.882762, 2.853562, 13.93754], [2.882762, 2.853562, 21.901849], [-0.0, -0.0, 0.0], [-0.0, -0.0, 7.964309], [-0.0, -0.0, 15.928618], [2.8015, 2.8015, 7.964309], [2.8015, 2.8015, 15.928618], [-0.0, -0.0, 3.982154], [-0.0, -0.0, 11.946463], [-0.0, -0.0, 19.910772], [2.8015, 2.8015, 3.982154], [2.8015, 2.8015, 11.946463], [2.8015, 2.8015, 19.910772], [2.805236, 5.598612, 1.991077], [2.805236, 5.598612, 9.955386], [2.805236, 5.598612, 17.919695], [0.003071, 2.797601, 1.991077], [0.003071, 2.797601, 9.955386], [0.003071, 2.797601, 17.919695], [2.797764, 0.004388, 5.973231], [2.797764, 0.004388, 13.93754], [5.599929, 2.805399, 5.973231], [5.599929, 2.805399, 13.93754], [5.599929, 2.805399, 21.901849], [1.388684, 1.4128, 23.886085], [1.388684, 1.4128, 31.823687], [1.388684, 1.4128, 39.761289], [4.214015, 1.412502, 23.885828], [4.214015, 1.412502, 31.82343], [4.214015, 1.412502, 39.761032], [4.214015, 1.412502, 47.698634], [1.388985, 4.190498, 23.886672], [1.388985, 4.190498, 31.824274], [1.388985, 4.190498, 39.761876], [4.214316, 4.1902, 23.886415], [4.214316, 4.1902, 31.824017], [4.214316, 4.1902, 39.761619], [4.214316, 4.1902, 0.000165], [5.602367, 5.602977, 25.87065], [5.602367, 5.602977, 33.808252], [5.602367, 5.602977, 41.745854], [2.801565, 2.800966, 25.87065], [2.801565, 2.800966, 33.808252], [2.801565, 2.800966, 41.745854], [1.388684, 1.4128, 27.855216], [1.388684, 1.4128, 35.792818], [1.388684, 1.4128, 43.73042], [4.214015, 1.412502, 27.855473], [4.214015, 1.412502, 35.793075], [4.214015, 1.412502, 43.730677], [1.388985, 4.190498, 27.854629], [1.388985, 4.190498, 35.792231], [1.388985, 4.190498, 43.729833], [4.214316, 4.1902, 27.854886], [4.214316, 4.1902, 35.792488], [4.214316, 4.1902, 43.73009], [0.000633, 2.3e-05, 21.901849], [0.000633, 2.3e-05, 29.839451], [0.000633, 2.3e-05, 37.777053], [0.000633, 2.3e-05, 45.714655], [2.801435, 2.802034, 29.839451], [2.801435, 2.802034, 37.777053], [2.801435, 2.802034, 45.714655], [-0.0, 0.0, 23.88625], [-0.0, 0.0, 31.823852], [-0.0, 0.0, 39.761454], [2.8015, 2.8015, 23.88625], [2.8015, 2.8015, 31.823852], [2.8015, 2.8015, 39.761454], [2.8015, 2.8015, 0.0], [-0.0, 0.0, 27.855051], [-0.0, 0.0, 35.792653], [-0.0, 0.0, 43.730255], [2.8015, 2.8015, 27.855051], [2.8015, 2.8015, 35.792653], [2.8015, 2.8015, 43.730255], [2.80088, 5.60295, 25.87065], [2.80088, 5.60295, 33.808252], [2.80088, 5.60295, 41.745854], [5.602368, 2.801024, 25.87065], [5.602368, 2.801024, 33.808252], [5.602368, 2.801024, 41.745854], [2.80212, 5e-05, 21.901849], [2.80212, 5e-05, 29.839451], [2.80212, 5e-05, 37.777053], [2.80212, 5e-05, 45.714655], [0.000632, 2.801976, 29.839451], [0.000632, 2.801976, 37.777053], [0.000632, 2.801976, 45.714655]]}, "structure_after_relaxing_A": {"symbols": ["O", "O", "O", "O", "O", "O", "O", "O", "O", "O", "O", "O", "O", "O", "O", "O", "O", "O", "O", "O", "O", "O", "O", "O", "O", "O", "O", "O", "O", "O", "O", "O", "O", "Nb", "Nb", "Nb", "Nb", "Nb", "Nb", "Nb", "Nb", "Nb", "Nb", "Nb", "K", "K", "K", "Ag", "Ag", "Ag", "K", "K", "Ag", "Ag", "Ag", "O", "O", "O", "O", "O", "O", "O", "O", "O", "O", "O", "O", "O", "O", "O", "O", "O", "O", "O", "O", "O", "O", "O", "O", "O", "O", "O", "O", "O", "O", "O", "O", "O", "O", "O", "O", "O", "O", "O", "Ta", "Ta", "Ta", "Ta", "Ta", "Ta", "Ta", "Ta", "Ta", "Ta", "Ta", "Ta", "Ta", "K", "K", "K", "Na", "Na", "Na", "K", "K", "K", "K", "Na", "Na", "Na"], "cell": [[5.603, 0.0, 0.0], [0.0, 5.603, 0.0], [0.0, 0.0, 47.699056]], "positions": [[1.389449, 1.42364, 47.645689], [1.358058, 1.443508, 7.86889], [1.354506, 1.429139, 15.843753], [4.159883, 1.35847, 7.966066], [4.125457, 1.300118, 15.927744], [1.406634, 4.213538, 47.683735], [1.443117, 4.24453, 7.962552], [1.460449, 4.233328, 15.921387], [4.244942, 4.159492, 8.059728], [4.289491, 4.097957, 16.022], [0.037137, 0.060478, 1.98739], [0.054377, 0.077967, 9.955386], [0.041507, 0.062379, 17.919872], [2.776414, 2.771724, 1.993542], [2.720238, 2.749438, 9.955386], [2.731602, 2.759155, 17.919776], [1.341166, 1.470355, 4.05916], [1.358058, 1.443508, 12.041882], [1.308931, 1.498425, 19.972566], [4.139331, 1.30414, 3.984205], [4.159883, 1.35847, 11.944707], [4.132882, 1.356844, 19.903806], [1.516431, 4.294293, 3.985394], [1.443117, 4.24453, 11.94822], [1.475226, 4.295908, 19.913572], [4.326153, 4.08709, 3.899121], [4.244942, 4.159492, 11.851045], [4.250223, 4.16081, 19.850479], [5.557805, 5.527679, 5.975293], [5.548623, 5.525033, 13.93754], [2.900647, 2.847702, 5.970196], [2.882762, 2.853562, 13.93754], [2.841995, 2.824095, 21.9037], [-0.011893, -0.0872, 0.002484], [0.0, 0.0, 7.964309], [-0.011955, 0.10765, 15.92576], [2.8015, 2.8015, 7.964309], [2.803548, 2.901394, 15.932954], [-0.119742, -0.01828, 3.979116], [0.0, 0.0, 11.946463], [0.008978, -0.124979, 19.907993], [2.672886, 2.809439, 3.984279], [2.8015, 2.8015, 11.946463], [2.792529, 2.684277, 19.912607], [2.774059, 5.585592, 1.97953], [2.805236, 5.598612, 9.955386], [2.804295, 5.591827, 17.917074], [-0.069405, 2.728347, 1.987641], [0.003071, 2.797601, 9.955386], [0.001033, 2.785445, 17.917662], [2.76902, 0.008726, 5.986119], [2.797764, 0.004388, 13.93754], [5.540811, 2.783919, 5.989489], [5.599929, 2.805399, 13.93754], [5.584654, 2.726861, 21.90878], [1.394444, 1.405624, 23.87364], [1.388684, 1.4128, 31.823687], [1.386754, 1.414774, 39.75464], [4.212959, 1.40941, 23.909647], [4.214015, 1.412502, 31.82343], [4.21497, 1.414362, 39.760842], [4.21904, 1.42929, 47.685501], [1.396452, 4.196613, 23.900631], [1.388985, 4.190498, 31.824274], [1.390344, 4.192721, 39.76241], [4.202916, 4.200356, 23.932848], [4.214316, 4.1902, 31.824017], [4.212508, 4.191966, 39.768186], [4.19708, 4.215768, 0.02471], [5.616414, 5.626478, 25.872401], [5.602367, 5.602977, 33.808252], [5.61125, 5.630468, 41.745885], [2.783778, 2.788912, 25.873294], [2.801565, 2.800966, 33.808252], [2.794298, 2.792627, 41.746632], [1.386243, 1.412965, 27.86926], [1.388684, 1.4128, 35.792818], [1.384008, 1.421321, 43.750895], [4.214092, 1.412424, 27.855157], [4.214015, 1.412502, 35.793075], [4.221166, 1.419795, 43.729988], [1.389645, 4.191202, 27.857959], [1.388985, 4.190498, 35.792231], [1.399872, 4.200992, 43.730549], [4.213423, 4.189, 27.844041], [4.214316, 4.1902, 35.792488], [4.211678, 4.195465, 43.709374], [-0.029234, -0.013294, 21.898659], [-0.004231, -0.002329, 29.839865], [0.000633, 2.3e-05, 37.777053], [-0.016766, 0.010035, 45.713699], [2.806516, 2.803973, 29.840181], [2.801435, 2.802034, 37.777053], [2.834304, 2.820151, 45.715384], [-0.004748, -0.039109, 23.89026], [0.0, 0.0, 31.823852], [1e-06, -0.014171, 39.761658], [2.798914, 2.76911, 23.889065], [2.8015, 2.8015, 31.823852], [2.799789, 2.788057, 39.762151], [2.783456, 2.724576, -0.001418], [-0.002376, -0.011656, 27.856694], [0.0, 0.0, 35.792653], [-0.008667, -0.05483, 43.729789], [2.797063, 2.790151, 27.85641], [2.8015, 2.8015, 35.792653], [2.793091, 2.755369, 43.731585], [2.79921, 5.590467, 25.878501], [2.80088, 5.60295, 33.808252], [2.799372, 5.585694, 41.74463], [5.597001, 2.748517, 25.875375], [5.602368, 2.801024, 33.808252], [5.591206, 2.72317, 41.743389], [2.801869, -0.034534, 21.907724], [2.800674, -0.003383, 29.84053], [2.80212, 5e-05, 37.777053], [2.796046, -0.032591, 45.711661], [-0.004345, 2.790673, 29.840867], [0.000632, 2.801976, 37.777053], [-0.032102, 2.642227, 45.715419]]}}, "run_times": ["r²SCAN relaxation of a strained layer in the DFT code, 4 runs (20 atoms): 39 to 76 s each on 16 vCPUs (AMD EPYC, Intel Xeon).", "r²SCAN bands and permittivity of a strained layer in the DFT code, 2 runs (20 atoms): 101 to 133 s each on 16 vCPUs (Intel Xeon).", "r²SCAN, HSE06, dielectric-dependent hybrid and spin–orbit levels of a strained layer in the DFT code, 2 runs (20 atoms): 250 to 316 s each on 16 vCPUs (AMD EPYC, Intel Xeon).", "r²SCAN relaxation of the superlattice (120 atoms): 540 s on 16 vCPUs (Intel Xeon)."]}